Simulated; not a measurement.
{"property": "core-level binding energies and their shifts (XPS)", "surface": "amorphous HfO₂ with 6.7 OH per nm²", "species": "HCHO (formaldehyde), adsorbed whole. Its O is bonded to 1 Hf of the surface; its C is bonded to 1 O of the surface. It accepts 1 hydrogen bond. Within the slab 1 Hf–O bond opened.", "structure_from": "r²SCAN+rVV10 in our DFT code relaxed it, after a search with a learned potential. It's the lowest structure found in which the adsorbate stays whole, but the search also met a lower product of a reaction. In that functional it lies at -0.98 eV from the clean slab and the free adsorbate.", "series": ["Core levels after adsorption of aldehydes and ketones on amorphous HfO₂ with 6.7 OH per nm², changing the groups on the carbonyl", "Core levels after adsorption of HCHO on hydroxylated amorphous oxides, changing the oxide"], "slab": "The slab was cut from a glass that the learned potential PET-MAD-S 1.6 quenched from the melt, and that r²SCAN+rVV10 relaxed to zero stress. Its lower part is held, and carries three split water molecules. That potential placed the water, and annealed the slab, and r²SCAN+rVV10 then chose among several forms. Here its cell has 64 O, 28 Hf, 16 H and C in all, on 1.19 nm², which makes 0.84 of the added species per nm². This is one patch of 1.2 nm² of one glass, whose sites differ from each other and from other patches'.", "definition": "A binding energy is the energy that takes one electron out of that atom's core shell, with the other electrons relaxed and the nuclei held, as in the main line of an X-ray photoelectron spectrum (XPS). It counts from the clean face's vacuum level, with the substrate's own lines held where they are on the clean face, as spectra are aligned in practice. A measured spectrum counts from the sample's Fermi level, and so lies several eV lower, so it's the distances between the lines here, the substrate's included, that compare with one. A shift is this line less the other, so that a positive one is a higher binding energy. Its initial-state part is the change in the depth of the shell's Kohn–Sham level without a hole, and its final-state part is the rest, which is negative where the hole is better screened. Satellites, multiplets and vibrations are left out.", "method": "Plane-wave PAW DFT in VASP 6.6.1, in r²SCAN, HSE06 and PBEsol, all on that one structure, with a cutoff of 450 eV, real-space projectors, Gaussian smearing of 0.05 eV, the Γ point, and the Coulomb kernel cut off across the vacuum. The PAW files are O, Hf_sv_GW, H and C. Each energy is the difference of two self-consistent total energies, with and without the hole (ΔSCF). The hole is spherical and has no spin, and the rest of the core is frozen. The runs have no spin. The electron leaves the slab. Our own classical correction turns the thin slab, with a hole in every cell, into a thick solid with one hole. It treats the hole as a charge in a layered dielectric (after Komsa and Pasquarello, Phys. Rev. Lett. 110, 095505, 2013), whose permittivity is the slab's own answer to a field in r²SCAN. With a hole the bands' fillings are held, with few or no empty bands, so VASP's warnings of too few bands and of their order are expected. The energy is minimised until a step gains under 3 meV, or for at most 16 steps (twice, if those still gain over 30), in PBEsol from the ground state's orbitals, and then in each other functional from the last one's. That aims at the state which grows out of the ground state, though where the hole pulls an empty level down, electrons can drift into it. Charges are Bader's, from critic2, and count the hole's own. They're only a rough guide to a shift, since a hole makes its atom's basin swell, and the border between two atoms of one element moves easily. So a species' gain of Bader electrons overstates what the hole draws from the slab, most of all where its atom is bonded to the surface. A bond here is a distance within about 0.4 Å of the sum of two covalent radii.", "scale": "The calculation gives only differences, so each functional is made to match one measured line of each element, which no shift depends on: O 1s at 539.9 eV in H2O gas (as given by Ozaki et al., 2016); C 1s at 290.84 eV in CH4 gas (as given by Wang and Chong, 2025); Hf 4f7/2 at 14.2 eV from the Fermi level in hafnium (as given by the X-Ray Data Booklet), with HSE06 made to match r²SCAN on HfCl4 gas instead. ", "known_errors": "Our lab check was on OH, water and small molecules on oxides, half of them on TiO₂. r²SCAN missed 14 measured shifts between two lines of one element in one sample by 0.30 eV on average, or 11% of their mean size (HSE06 by 0.31 eV and PBEsol by 0.29 eV), and by 1.1 at most, and had the right sign in 14 of the 14 of 0.2 eV or more. It missed 4 distances between lines of unlike elements by 0.34 eV on average, or 0.16% (HSE06 by 0.26 eV and PBEsol by 0.53 eV), and by 0.5 at most. That met our own marks. It had no case like this one, with such a species on this sort of substrate, so these values' errors may be larger. A transition metal's own line in a compound is less sure: r²SCAN missed 6 measured shifts of Ti, Cr, Fe and Co between gases by 0.45 eV on average, or 18% (HSE06 by 0.30 eV). The scale of Hf is set in a metallic crystal, and carries over to other materials less well. On such scales r²SCAN's binding energies of gases were off from measurements by -0.1 to +0.1 eV for Sn, -1.2 to -0.3 eV for Ti, -1.1 to -0.3 eV for Cr, +0.3 to +0.4 eV for Fe and +0.2 to +0.9 eV for Co (at most 0.3%), and no other element was tested. A distance between such a line and another element's has that error too, and shifts between like compounds should be surer. On the molecules by which we chose the PAW files, r²SCAN's shifts differed on average from those of all-electron PySCF, whose whole core relaxes, by 0.03 eV for O (2%; 8 molecules; 0.05 eV in the final-state part alone), 0.05 eV for C (1%; 10 molecules; 0.03 eV in the final-state part alone) and 0.04 eV for Hf (2%; 3 molecules; 0.25 eV in the final-state part alone). In tests on a few insulators and semiconductors, a line moved by 0.03 eV on average and 0.16 at most with the holes twice as far apart, at the same coverage (21 holes, in PBEsol); by 0.03 eV on average and 0.10 at most with a thicker slab (9 holes, in PBEsol); by 0.01 eV on average and 0.08 at most with a finer k-mesh (15 holes, in PBEsol); by 0.03 eV on average and 0.13 at most with a cutoff of 600 eV and exact projectors (9 holes, in r²SCAN). Between our thin slabs of one compound, the distance of the substrate's own lines from each other varies by up to about 0.4 eV (0.7 in SrTiO₃). No shift of a surface species from a free molecule was checked against measurements, and such a one also has the error of the face's vacuum level. The lines are for this coverage, and include the field of the species in the other cells. In three PBEsol tests outside metals, a quarter of the coverage moved a line by 0.14 to 0.37 eV, or 14 to 27% of the species' change to the vacuum level. A line also depends on its structure: bonds 0.02 Å shorter moved one molecule's Hf 4f by 0.22 eV.", "substrate": {"about": "Its own lines are of a hole on one atom near the clean slab's middle, which is only 6 Å under its outermost atoms, moved by their initial-state shifts to the mean of that element's atoms there.", "binding_energy_eV": {"Hf 4f7/2": {"r²SCAN": 20.53, "HSE06": 20.5, "PBEsol": 20.19}, "O 1s": {"r²SCAN": 534.35, "HSE06": 534.35, "PBEsol": 534.51}}, "standard_deviation_of_those_atoms'_levels_in_r²SCAN_eV": {"Hf": 0.2, "O": 0.3}, "electronic_permittivity_in_the_slab's_middle_in_r²SCAN": 4.4, "change_of_the_vacuum_level_from_the_clean_face's_in_r²SCAN_eV": -0.39}, "lines": [{"line": "O 1s", "atom": "O1", "which_is": "O in HCHO, bonded to C, and to Hf of the surface", "atoms_like_it_with_itself": 1, "bond_lengths_ang": {"C": [1.36], "surface Hf": [2.09]}, "hydrogen_bonds": ["accepted from O, 1.84 Å from the H"], "height_over_the_clean_face's_outermost_heavy_atom_ang": 0.0, "binding_energy_eV": {"r²SCAN": 536.08, "HSE06": 536.09, "PBEsol": 536.17}, "shifts": [{"from": "the substrate's own line", "eV": {"r²SCAN": 1.73, "HSE06": 1.74, "PBEsol": 1.66}, "initial-state_part_in_r²SCAN_eV": 0.58, "final-state_part_in_r²SCAN_eV": 1.15}, {"from": "free HCHO's O bonded to C", "eV": {"r²SCAN": -3.37, "HSE06": -3.34, "PBEsol": -3.44}, "initial-state_part_in_r²SCAN_eV": -1.15, "final-state_part_in_r²SCAN_eV": -2.22}], "in_r²SCAN": {"bader_charge_without_and_with_the_hole_e": [-1.25, -0.72], "species'_gain_of_bader_electrons_with_the_hole": 0.31, "correction_for_the_hole's_images_already_included_eV": 2.89}}, {"line": "C 1s", "atom": "C2", "which_is": "C in HCHO, bonded to 2 H and O, and to O of the surface", "atoms_like_it_with_itself": 1, "bond_lengths_ang": {"H": [1.1, 1.1], "O": [1.36], "surface O": [1.47]}, "height_over_the_clean_face's_outermost_heavy_atom_ang": 1.1, "binding_energy_eV": {"r²SCAN": 293.09, "HSE06": 293.21, "PBEsol": 292.96}, "shifts": [{"from": "free HCHO's C bonded to 2 H and O", "eV": {"r²SCAN": -1.55, "HSE06": -1.46, "PBEsol": -1.63}, "initial-state_part_in_r²SCAN_eV": 0.31, "final-state_part_in_r²SCAN_eV": -1.86}], "in_r²SCAN": {"bader_charge_without_and_with_the_hole_e": [1.06, -0.02], "species'_gain_of_bader_electrons_with_the_hole": 0.6, "correction_for_the_hole's_images_already_included_eV": 3.05}}, {"line": "Hf 4f7/2", "atom": "Hf3", "which_is": "surface Hf bonded to 6 O, and to O of the species", "atoms_like_it_with_itself": 1, "bond_lengths_ang": {"O": [2.03, 2.05, 2.16, 2.2, 2.21, 2.44], "species O": [2.09]}, "height_over_the_clean_face's_outermost_heavy_atom_ang": -1.5, "binding_energy_eV": {"r²SCAN": 21.42, "HSE06": 21.45, "PBEsol": 21.0}, "shifts": [{"from": "the substrate's own line", "eV": {"r²SCAN": 0.89, "HSE06": 0.95, "PBEsol": 0.82}, "initial-state_part_in_r²SCAN_eV": 0.6, "final-state_part_in_r²SCAN_eV": 0.29}], "in_r²SCAN": {"bader_charge_without_and_with_the_hole_e": [2.65, 2.79], "correction_for_the_hole's_images_already_included_eV": 2.63}}, {"line": "O 1s", "atom": "O4", "which_is": "surface O bonded to H and Hf, and to C of the species", "atoms_like_it_with_itself": 1, "bond_lengths_ang": {"H": [0.97], "Hf": [2.44], "species C": [1.47]}, "height_over_the_clean_face's_outermost_heavy_atom_ang": 0.8, "binding_energy_eV": {"r²SCAN": 538.43, "HSE06": 538.49, "PBEsol": 538.41}, "shifts": [{"from": "the substrate's own line", "eV": {"r²SCAN": 4.08, "HSE06": 4.14, "PBEsol": 3.9}, "initial-state_part_in_r²SCAN_eV": 2.43, "final-state_part_in_r²SCAN_eV": 1.65}], "in_r²SCAN": {"bader_charge_without_and_with_the_hole_e": [-1.2, -0.79], "correction_for_the_hole's_images_already_included_eV": 2.98}}, {"line": "O 1s", "atom": "O5", "which_is": "surface O bonded to 3 Hf", "atoms_like_it_with_itself": 1, "bond_lengths_ang": {"Hf": [2.0, 2.08, 2.32]}, "height_over_the_clean_face's_outermost_heavy_atom_ang": -3.7, "binding_energy_eV": {"r²SCAN": 534.4, "HSE06": 534.4, "PBEsol": 534.54}, "shifts": [{"from": "the substrate's own line", "eV": {"r²SCAN": 0.05, "HSE06": 0.05, "PBEsol": 0.03}, "initial-state_part_in_r²SCAN_eV": 0.03, "final-state_part_in_r²SCAN_eV": 0.02}], "in_r²SCAN": {"bader_charge_without_and_with_the_hole_e": [-1.3, -0.79], "correction_for_the_hole's_images_already_included_eV": 2.39}}], "agreement_of_the_functionals": {"shifts_whose_sign_they_agree_on": 5, "shifts_whose_sign_they_disagree_on": 0, "other_shifts_within_0.1_eV_of_zero_in_one_or_more": 1, "their_mean_span": "0.12 eV, or 6% of the shifts' mean size"}, "clean_face's_top_atoms'_binding_energies_in_r²SCAN_eV": ["O bonded to H and 2 Hf, 2.6 Å deep: 535.39", "O bonded to H and 2 Hf, 1.3 Å deep: 536.52", "Hf bonded to 6 O, 3.3 Å deep: 20.79", "O bonded to H and Hf, 1.5 Å deep: 535.20", "Hf bonded to 7 O, 3.3 Å deep: 20.74", "O bonded to 3 Hf, 3.4 Å deep: 534.43", "O bonded to 4 Hf, 3.5 Å deep: 533.94", "O bonded to 4 Hf, 3.2 Å deep: 534.44"], "structure": {"about": "In Å, with z along the outward normal. The atoms with lines are numbered, and the rest of the species and the slab's nearest atoms follow.", "cell_ang": [[11.045, 0.0, 0.0], [-0.301, 10.819, 0.0], [0.0, 0.0, 25.0]], "atoms": ["O1 0.00 0.00 0.00", "C2 -0.58 -0.33 1.18", "Hf3 -1.10 -0.98 -1.48", "O4 -1.60 -1.36 0.88", "O5 -1.42 -3.13 -3.63", "H 0.13 -0.74 1.91", "H -1.15 0.49 1.64", "H -1.16 -2.22 0.91", "H 0.96 1.34 -0.81", "Hf -0.44 -4.46 -2.49", "O -2.03 -0.65 -3.26", "O 0.59 -0.54 -2.54", "Hf -3.40 -2.58 -3.35", "O -2.44 0.69 -1.16", "O -2.67 -2.51 -1.33", "O -0.09 -2.88 -1.01", "Hf -1.23 -1.96 -5.62", "H -3.31 -2.27 -0.65", "H 0.49 -0.99 -3.46", "H -2.39 1.33 -0.45", "H 0.86 -2.70 -0.97", "O -3.20 -1.87 -5.29", "O 0.53 -1.59 -4.83", "O 1.45 1.83 -1.49", "O -0.81 -5.85 -3.90", "O -3.74 -4.67 -3.35", "O 1.25 -3.99 -3.39", "O -1.00 -3.83 -6.38", "Hf -3.38 0.91 -3.06", "O -1.91 -5.91 -1.74", "Hf -0.12 -5.61 -5.81"]}, "run_times": ["the ground state of a slab in VASP, in PBEsol and then r²SCAN and then HSE06, with its answer to a field (109 atoms): 1,843 s on 16 vCPUs (Intel Xeon).", "a core hole of a slab in VASP, in PBEsol and then r²SCAN and then HSE06, 5 runs (109 atoms): 1,084 to 1,444 s each on 16 vCPUs (AMD EPYC, Intel Xeon)."]}